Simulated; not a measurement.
{"material": "amorphous Al₂Zr₂O₇ on monolayer WS₂", "family": "amorphous insulators on monolayer channels", "design": {"channel": "WS2", "host": "Al", "guest": "Zr", "share": 0.5, "nitrogen": 0}, "what": "one cell of amorphous Al₂Zr₂O₇", "formula": "Al20Zr20O70", "method": "Quenched from the melt with the learned potential PET-MAD, which also gave the vibrations, and relaxed with its cell in r²SCAN (our DFT code). The gap with vibrations is from one snapshot, so its difference from the gap at rest is noisy. A gap is at Γ. It passes over one filled level for every 20 anions, and up to as many empty ones that are spread over fewer than ten atoms. The optical permittivity is from r²SCAN in VASP.", "check_against_measurements": {"summary": "This method failed its check, against 20 barriers for holes by photoemission on MoS₂ and WS₂ of one or more layers. A change of insulator was 1.31 eV off (root mean square), where 0.5 was allowed and predicting no change gives 1.28. The values were 1.0 eV off, and the worst, one each of TiO₂ and ZnO, 2.5 eV. Three changes of channel on silica were 0.95 eV off, against 0.57. Six conduction edges by internal photoemission were from 0.4 eV too low to 1.4 eV too high. These figures are from before hydrogen was tethered to the anions in the melt. The channel's gap, which the barrier for electrons subtracts, is unchecked, as are the density, the permittivity and the bonds.", "properties": {}}, "caveats": ["By our own rule, a cell is partly crystallised if its cations' strongest Bragg peak is over half a perfect crystal's. Glassy ones have 0.15 to 0.4 of it, and some lie between.", "The hybrid's gaps of these glasses can miss those of real films by about 2 eV either way. Silica's is 9.9 eV against a measured 8.9 (Afanas'ev and Stesmans, 2000)."], "quench_ps": 14.1, "partly_crystallised": false, "density_g_cm3": 4.307, "optical_permittivity_zz": 3.628, "gap_ev": {"r2scan": 4.107, "hse06": 5.213, "dielectric_dependent_pbe0": 6.231, "dielectric_dependent_pbe0_with_vibrations": 6.466}, "cations": {"Al": {"anions_around": 4.45, "median_bond_angstrom": 1.806}, "Zr": {"anions_around": 6.75, "median_bond_angstrom": 2.164}}, "largest_force_left_ev_angstrom": 0.043, "structure_from_learned_potential": {"lattice_angstrom": [[11.041, 0.0, 0.0], [0.0, 11.041, 0.0], [0.0, 0.0, 11.041]], "sites_fractional": [["Al", 0.862, 0.4764, 0.4192], ["O", 0.3898, 0.5803, 0.7551], ["O", 0.0517, 0.2258, 0.9147], ["Zr", 0.3527, 0.3393, 0.4485], ["O", 0.1719, 0.4404, 0.0273], ["Zr", 0.8201, 0.8999, 0.119], ["O", 0.7203, 0.0366, 0.7449], ["O", 0.3042, 0.981, 0.4806], ["Zr", 0.8147, 0.4277, 0.1421], ["O", 0.8967, 0.0537, 0.544], ["O", 0.5213, 0.9832, 0.9116], ["O", 0.7814, 0.9855, 0.2898], ["O", 0.1331, 0.0425, 0.6563], ["Zr", 0.1667, 0.2255, 0.7568], ["O", 0.5887, 0.6885, 0.6123], ["Al", 0.9634, 0.1867, 0.0503], ["O", 0.7818, 0.7045, 0.115], ["Zr", 0.6154, 0.1309, 0.5907], ["O", 0.0705, 0.1382, 0.4194], ["O", 0.0142, 0.1386, 0.2012], ["Zr", 0.5819, 0.6888, 0.077], ["O", 0.4724, 0.1812, 0.4468], ["O", 0.3488, 0.31, 0.815], ["Zr", 0.8061, 0.6742, 0.9173], ["O", 0.7053, 0.5289, 0.0076], ["Al", 0.6782, 0.9889, 0.892], ["O", 0.7565, 0.5087, 0.5409], ["Al", 0.7396, 0.4217, 0.678], ["O", 0.4236, 0.803, 0.0729], ["Zr", 0.505, 0.9779, 0.1027], ["O", 0.6297, 0.3635, 0.1244], ["O", 0.9253, 0.5473, 0.0157], ["Zr", 0.5844, 0.5895, 0.422], ["Al", 0.9485, 0.6769, 0.1378], ["Zr", 0.9844, 0.7652, 0.661], ["O", 0.2983, 0.1425, 0.2711], ["Al", 0.5444, 0.6239, 0.751], ["Al", 0.1434, 0.5848, 0.5218], ["O", 0.236, 0.8175, 0.2512], ["O", 0.1706, 0.3382, 0.321], ["O", 0.9899, 0.3514, 0.1192], ["O", 0.6823, 0.276, 0.6529], ["Al", 0.012, 0.9165, 0.932], ["O", 0.152, 0.6781, 0.6504], ["O", 0.2374, 0.4626, 0.518], ["Zr", 0.9883, 0.4052, 0.9024], ["Al", 0.4286, 0.4765, 0.1599], ["O", 0.5487, 0.1634, 0.1847], ["O", 0.0173, 0.2631, 0.6583], ["O", 0.6282, 0.9534, 0.5056], ["Al", 0.0556, 0.0201, 0.5237], ["Al", 0.3976, 0.2234, 0.1555], ["O", 0.491, 0.9617, 0.298], ["Al", 0.1427, 0.1809, 0.2833], ["O", 0.1079, 0.6535, 0.1344], ["O", 0.7586, 0.8595, 0.9315], ["Al", 0.673, 0.8065, 0.5508], ["O", 0.7046, 0.1833, 0.4307], ["O", 0.1409, 0.422, 0.7954], ["O", 0.7252, 0.4557, 0.32], ["O", 0.1542, 0.6615, 0.3864], ["Zr", 0.6127, 0.2961, 0.3209], ["Zr", 0.3114, 0.9905, 0.6589], ["O", 0.6343, 0.853, 0.1674], ["O", 0.968, 0.9138, 0.7713], ["O", 0.9622, 0.8112, 0.2365], ["O", 0.9315, 0.0259, 0.0144], ["O", 0.5194, 0.4171, 0.4611], ["Zr", 0.8699, 0.1427, 0.356], ["Al", 0.0904, 0.8027, 0.3322], ["O", 0.9168, 0.3215, 0.409], ["O", 0.6745, 0.7562, 0.397], ["O", 0.7762, 0.2362, 0.2226], ["O", 0.8553, 0.425, 0.7895], ["O", 0.5424, 0.5832, 0.2222], ["Zr", 0.0753, 0.3302, 0.5106], ["O", 0.816, 0.83, 0.6162], ["Al", 0.641, 0.9082, 0.3382], ["Al", 0.6839, 0.206, 0.077], ["O", 0.695, 0.0454, 0.0473], ["Al", 0.8479, 0.98, 0.675], ["O", 0.5915, 0.2303, 0.9316], ["Al", 0.278, 0.6931, 0.7548], ["O", 0.3729, 0.1021, 0.0499], ["O", 0.8232, 0.2723, 0.0067], ["O", 0.2461, 0.2451, 0.5702], ["O", 0.3368, 0.832, 0.7245], ["Zr", 0.4276, 0.1486, 0.8752], ["O", 0.2317, 0.658, 0.9047], ["O", 0.9171, 0.658, 0.7739], ["Zr", 0.2356, 0.7685, 0.0553], ["O", 0.398, 0.3484, 0.0463], ["O", 0.9334, 0.54, 0.2584], ["O", 0.0014, 0.5136, 0.5093], ["O", 0.2991, 0.5545, 0.2161], ["Zr", 0.114, 0.4773, 0.1917], ["O", 0.4567, 0.5485, 0.0068], ["O", 0.4246, 0.347, 0.2668], ["Al", 0.3018, 0.6812, 0.3186], ["O", 0.4208, 0.66, 0.4171], ["O", 0.2673, 0.0854, 0.8222], ["Al", 0.3918, 0.0554, 0.3772], ["O", 0.6121, 0.694, 0.8812], ["O", 0.053, 0.8658, 0.4781], ["O", 0.4663, 0.0952, 0.6935], ["Zr", 0.2925, 0.4667, 0.8989], ["O", 0.6153, 0.4791, 0.7703], ["O", 0.9521, 0.7835, 0.0012], ["Zr", 0.5789, 0.4124, 0.9432], ["O", 0.163, 0.9017, 0.9734]]}, "structure_after_r2scan": {"lattice_angstrom": [[11.084, -0.066, -0.031], [-0.066, 11.153, 0.043], [-0.031, 0.043, 10.866]], "sites_fractional": [["Al", 0.863, 0.4748, 0.4196], ["O", 0.3893, 0.5803, 0.7529], ["O", 0.0512, 0.2291, 0.9157], ["Zr", 0.3552, 0.3411, 0.4519], ["O", 0.1677, 0.4462, 0.0235], ["Zr", 0.82, 0.8985, 0.1206], ["O", 0.7227, 0.0356, 0.7442], ["O", 0.3015, 0.9845, 0.4781], ["Zr", 0.8136, 0.427, 0.1408], ["O", 0.8979, 0.0502, 0.5424], ["O", 0.5215, 0.9841, 0.9091], ["O", 0.7822, 0.9862, 0.2902], ["O", 0.1332, 0.0432, 0.6574], ["Zr", 0.1662, 0.2238, 0.7575], ["O", 0.5907, 0.686, 0.6117], ["Al", 0.9595, 0.187, 0.048], ["O", 0.7803, 0.7046, 0.1164], ["Zr", 0.6179, 0.1295, 0.5924], ["O", 0.0706, 0.1394, 0.4186], ["O", 0.0123, 0.1411, 0.1994], ["Zr", 0.5817, 0.6904, 0.0774], ["O", 0.4737, 0.1827, 0.4467], ["O", 0.3493, 0.3097, 0.8155], ["Zr", 0.8064, 0.674, 0.9162], ["O", 0.7062, 0.5277, 0.0066], ["Al", 0.6779, 0.9872, 0.8921], ["O", 0.7579, 0.5091, 0.5408], ["Al", 0.7385, 0.4212, 0.6783], ["O", 0.4252, 0.8025, 0.073], ["Zr", 0.5046, 0.9779, 0.1019], ["O", 0.6294, 0.3622, 0.1239], ["O", 0.9245, 0.5496, 0.0158], ["Zr", 0.5843, 0.5896, 0.4219], ["Al", 0.9475, 0.6773, 0.1396], ["Zr", 0.9873, 0.7664, 0.6603], ["O", 0.2972, 0.1443, 0.2693], ["Al", 0.5442, 0.621, 0.7503], ["Al", 0.1431, 0.5816, 0.5251], ["O", 0.2387, 0.8155, 0.252], ["O", 0.17, 0.3375, 0.3172], ["O", 0.988, 0.354, 0.118], ["O", 0.6794, 0.2767, 0.6554], ["Al", 0.0123, 0.9167, 0.9332], ["O", 0.1521, 0.6767, 0.6523], ["O", 0.2381, 0.4632, 0.5143], ["Zr", 0.9911, 0.4083, 0.9013], ["Al", 0.4256, 0.4776, 0.1615], ["O", 0.5476, 0.1652, 0.186], ["O", 0.0177, 0.2586, 0.656], ["O", 0.631, 0.9517, 0.5076], ["Al", 0.056, 0.0206, 0.523], ["Al", 0.3978, 0.2243, 0.1546], ["O", 0.4915, 0.9643, 0.2992], ["Al", 0.1424, 0.1824, 0.2808], ["O", 0.1064, 0.6547, 0.135], ["O", 0.7547, 0.8585, 0.9325], ["Al", 0.6736, 0.8054, 0.5514], ["O", 0.7055, 0.1818, 0.4322], ["O", 0.1421, 0.4203, 0.7901], ["O", 0.727, 0.4534, 0.3188], ["O", 0.1538, 0.6626, 0.3897], ["Zr", 0.6132, 0.2952, 0.322], ["Zr", 0.3091, 0.9907, 0.6586], ["O", 0.6342, 0.854, 0.1687], ["O", 0.9688, 0.9131, 0.771], ["O", 0.9629, 0.8107, 0.2388], ["O", 0.9307, 0.0251, 0.0132], ["O", 0.5212, 0.4185, 0.4651], ["Zr", 0.87, 0.1431, 0.3567], ["Al", 0.0931, 0.803, 0.3334], ["O", 0.9164, 0.3212, 0.4092], ["O", 0.6732, 0.7571, 0.3958], ["O", 0.7748, 0.2359, 0.2228], ["O", 0.8567, 0.4264, 0.7879], ["O", 0.542, 0.5815, 0.2231], ["Zr", 0.0765, 0.33, 0.5091], ["O", 0.8166, 0.827, 0.6174], ["Al", 0.641, 0.9092, 0.3384], ["Al", 0.6827, 0.2055, 0.0763], ["O", 0.6937, 0.0464, 0.0475], ["Al", 0.8478, 0.9761, 0.6744], ["O", 0.5885, 0.2334, 0.9324], ["Al", 0.2801, 0.6935, 0.7542], ["O", 0.3761, 0.1025, 0.0489], ["O", 0.8213, 0.2704, 0.0052], ["O", 0.2466, 0.2464, 0.5716], ["O", 0.3357, 0.8328, 0.7245], ["Zr", 0.4292, 0.1488, 0.8714], ["O", 0.2353, 0.6566, 0.9055], ["O", 0.9222, 0.6587, 0.7758], ["Zr", 0.2364, 0.7675, 0.0554], ["O", 0.3918, 0.351, 0.0481], ["O", 0.9334, 0.5403, 0.2599], ["O", 0.0026, 0.5097, 0.5105], ["O", 0.2977, 0.5558, 0.2162], ["Zr", 0.1113, 0.4785, 0.1915], ["O", 0.4575, 0.5478, 0.0064], ["O", 0.4259, 0.3477, 0.2683], ["Al", 0.3011, 0.6796, 0.3213], ["O", 0.4215, 0.6586, 0.4191], ["O", 0.2676, 0.086, 0.8236], ["Al", 0.3925, 0.0586, 0.3762], ["O", 0.6117, 0.6917, 0.8808], ["O", 0.0556, 0.867, 0.48], ["O", 0.4652, 0.0937, 0.6904], ["Zr", 0.2929, 0.4653, 0.8971], ["O", 0.6142, 0.4785, 0.7689], ["O", 0.9493, 0.7846, 0.0011], ["Zr", 0.5774, 0.4135, 0.9446], ["O", 0.1625, 0.8995, 0.9741]]}, "run_times": ["r²SCAN and HSE06 on the channel in our DFT code, 2 runs (3 to 12 atoms): 22 to 28 s each on 16 vCPUs (AMD EPYC, Intel Xeon).", "melt, quench and vibrations of the glass with PET-MAD, 6 runs (110 atoms): 1,083 to 4,447 s each on 4 vCPUs (AMD EPYC, Intel Xeon).", "r²SCAN relaxation of the glass in our DFT code, 6 runs (110 atoms): 102 to 348 s each on 16 vCPUs (AMD EPYC, Intel Xeon).", "levels of the glass in our DFT code, once with HSE06 and twice with dielectric-dependent PBE0, 6 runs (110 atoms): 188 to 1,112 s each on 16 vCPUs (AMD EPYC, Intel Xeon).", "melt and quench of the film with PET-MAD, 16 runs (133 atoms): 1,001 to 3,455 s each on 4 vCPUs (AMD EPYC, Intel Xeon).", "relaxation of the sheet on the film with PET-MAD and D3, 16 runs (169 atoms): 273 to 948 s each on 4 vCPUs (AMD EPYC, Intel Xeon).", "r²SCAN+rVV10 relaxation of the stack in our DFT code, 16 runs (169 atoms): 58 to 124 s each on 16 vCPUs (AMD EPYC)."]}